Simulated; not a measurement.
{"formula": "Gd2VO4(AsO4)", "space_group": "I-4m2", "property": "refractive index and optical absorption", "method": {"name": "r²SCAN by independent particles, moved to HSE06's gap, without excitons, local fields, phonons or spin–orbit coupling", "program": "dft", "known_error": "We have no test on magnets, and in our tests on 54 other crystals with direct gaps over 1.2 eV, it missed the refractive index measured below the gap by 3% on average."}, "notes": ["In a magnet one shift for all transitions is crude, and those within an ion's own shell, which colour many such crystals, are missing. r²SCAN misplaces the f levels of Gd, so the transitions from or to them are unreliable.", "The onsets share the error of HSE06's gap. In our tests on 35 oxides of early transition metals to which it gave over 4 eV, HSE06's gap was always wider than the measured one, mostly an edge of absorption, by 1.0 eV on average.", "The remaining notes are on the crystal's structure and ground state.", "In a wide-gap oxide of Ti, V, Nb, Ta, Mo or W, the gap in r²SCAN is typically 0 to 15% below the measured edge of absorption, by our tests.", "r²SCAN can choose the wrong magnetic order, or give one to a crystal that really has none."], "caution": "The crystal's structure or ground state is in some doubt; see the notes after the results.", "structure": {"cell": {"a": 7.185, "c": 6.351}, "sites": [["Gd", "2a", 0, 0, 0], ["Gd", "2c", 0, 0.5, 0.25], ["V", "2b", 0, 0, 0.5], ["As", "2d", 0, 0.5, 0.75], ["O", "8i", 0.1822, 0, 0.6726], ["O", "8i", 0.32, 0, 0.079]], "relaxed_in": "r²SCAN", "starting_structure": "a calculated one, made by putting other elements into a structure from the Materials Project or the Crystallography Open Database and relaxing it with the learned potential PET-OMat"}, "values": {"refractive_index_at_long_wavelengths": 1.93, "electronic_permittivity": 3.74, "refractive_index_at_589_nm": 1.97, "refractive_index_at_589_nm_by_polarisation": {"across c": 1.92, "along c": 2.06}, "birefringence_at_long_wavelengths": 0.129, "birefringence_at_589_nm": 0.138, "abbe_number": 35, "onset_of_direct_absorption_at_1_per_μm_eV": 5.11, "onset_above_band_gap_eV": 0.06, "onset_of_direct_absorption_at_10_per_μm_eV": 5.41, "direct_absorption_at_589_nm_per_μm": 0, "efficiency_of_an_ideal_solar_cell_0.5_μm_thick_by_direct_absorption_percent": 0.0}, "ground_state": {"method": "r²SCAN", "program": "dft", "energy_above_hull_meV_per_atom": 0, "magnetic_order": "ferrimagnetic", "kind_of_order_is_decided_in_this_method": false}, "notes_on_the_results": {"notes": ["Every transition is moved up by 1.22 eV, which makes the least direct gap 5.05 eV, as in HSE06. That is also its band gap.", "The transition across r²SCAN's least direct gap, at Γ, is weak: its Kane energy 2|p|²/m is 0.27 eV, as a mean over polarisations (0.00 across c and 0.80 along c). The first transition at that point whose mean Kane energy is 1 eV or more lies 2.21 eV higher.", "Some polarisation reaches 1 per μm at 5.07 eV, and at 5.23 eV all of them do, a spread of 0.16 eV. By axis, it is first reached at 5.23 eV across c and 5.07 eV along c.", "Up to 12 eV, the mean ε₂, smoothed by 0.1 eV, has peaks of 3.2 at 5.7 eV, 5.1 at 8.5 eV and 4.7 at 10.4 eV.", "The remaining notes are on the crystal's structure and ground state.", "The magnetic order is undecided, since the lowest states are too close to rank with confidence. Its opposed Gd moments are equal, as in an antiferromagnet, and it counts as ferrimagnetic only because no symmetry relates their sites."]}, "run_times": {"this_property": ["HSE06 single point (12 atoms, 32 k-points, spin-polarised): 47 s on 16 vCPUs (Intel Xeon Platinum 8259CL).", "r²SCAN single point with independent-particle optics (12 atoms, 256 k-points, 121 bands, k·p interpolation between the k-points, spin-polarised): 2.6 min on 4 vCPUs (Intel Xeon).", "r²SCAN single point with independent-particle optics (12 atoms, 256 k-points, 1 k-point for the optics, 51 empty bands, spin-polarised): 2.2 min on 4 vCPUs (Intel Xeon).", "Together these used 32 vCPU-minutes."]}}